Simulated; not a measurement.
{"property": "charge levels of a point defect", "host": "wurtzite AlN", "formula": "AlN", "space_group": "P6_3mc", "defect": "Sn on a site of Al", "symbol": "Sn_Al", "method": "The defects' values and the gaps are calculated by DFT, and not measured. The main ones are the hybrid HSE06's, with PBE0's and r²SCAN's beside them where those were obtained. The program is the DFT code, a plane-wave PAW code, at 420 eV, with one mean-value k-point in each supercell. In every functional the cell is held at r²SCAN's lattice, and the host's sites and the distances between them are r²SCAN's. At each charge r²SCAN relaxed many starts in the small cell (sites, bonds made or broken, spins and random moves), and the best of those in the main cell. HSE06 then relaxed the best few at the charges that might be stable, with further starts where a carrier might settle on one atom. PBE0, whose gap is wider, relaxed HSE06's lowest states again. Charged cells have Kumagai and Oba's correction (Phys. Rev. B 89, 195205), by our own code, with the static permittivity. Band edges are the perfect crystal's in the same functional, a hybrid's from a coarse mesh plus r²SCAN's change to a fine one, and they aren't shifted to the measured gap. As a check of the size, r²SCAN's lowest structures were relaxed again in the large cell. There is no spin–orbit coupling, dispersion term or vibrational energy. Each run's spin is collinear and fixed. Open shells with no net spin were tried only on dangling bonds in a covalent crystal, or where some moments had turned over by themselves. Holes on separate anions were mostly tried only with parallel spins, so their net spin is undecided.", "known_error": "Against 60 measured levels of pairs, most of them in Si and none a deep one in an oxide, this method's HSE06 missed by 0.09 eV on average and by at most 0.42, so close levels or spins may be in the wrong order, and 14 of the 60 came out metastable or at or beyond a band's edge. Against 18 measured binding energies HSE06 missed by 0.21 eV on average and by at most 0.74, nearly always binding too strongly. Other functionals' values weren't checked against measurements. Levels in wide-gap oxides and nitrides are probably less sure, since they move with the share of exact exchange. The large cell moved about 95% of r²SCAN's levels and bindings by 0.09 eV or less, though it tends to move a layered host's further. Searching 61 defects again, with three times the random moves, found a lower state in HSE06 for 5 of them, by 0.2 to 0.5 eV, and at 7 of 183 stable charges.", "definitions": "Each charge has the lowest sites, shape and spin that were found for it, so a level may join states on unlike sites. Levels are thermodynamic. Stable charges, structures and unlabelled values are HSE06's. A level at or just beyond an edge is of a localised state, and may lie inside the real gap, above all where HSE06's is too narrow. Another functional's values are for the same charges, from its own valence band, and may lie outside its own gap. They're left out where no such state was obtained in it, or its lowest isn't counted. A state isn't counted if a carrier has over 30% of its weight spread on the far half of the atoms, so shallow, hydrogen-like levels are missing, and such a donor or acceptor shows as charged across the gap. Nor is one in which the host breaks down at an extreme charge, by joining its anions with more holes than the parts bring or by further atoms leaving their sites, though most that have a milder charge's shape do count, as do most pairs with v_O at +2. Such states weren't searched in full. A state's energy is its cell's less the perfect cell's, with its electrons exchanged at the valence band's top and no reservoir for its atoms. Its nearest atoms are in Å from its middle. An atom's moment is the spin in its share of the cell, which can be a neighbour's dangling bond's. A small v is a vacancy.", "notes_with_values_in_HSE06_unless_they_name_another_method": [], "band_gap_eV": {"HSE06": 5.6, "PBE0": 6.32, "r2SCAN": 4.88}, "stable_charges_in_HSE06": [1, -1], "charge_transition_levels": [{"transition": "(+1/-1)", "above_valence_band_eV": {"HSE06": 4.52, "PBE0": 4.91, "r2SCAN": 3.93, "r2SCAN_in_the_large_cell": 3.93}, "below_conduction_band_in_HSE06_eV": 1.08}], "levels_of_metastable_charges_between": [{"transition": "(+1/0)", "above_valence_band_eV": {"HSE06": 4.7, "PBE0": 5.09, "r2SCAN": 4.04, "r2SCAN_in_the_large_cell": 4.05}, "below_conduction_band_in_HSE06_eV": 0.9}, {"transition": "(0/-1)", "above_valence_band_eV": {"HSE06": 4.34, "PBE0": 4.72, "r2SCAN": 3.81, "r2SCAN_in_the_large_cell": 3.81}, "below_conduction_band_in_HSE06_eV": 1.26}], "states": [{"method": "HSE06", "charge": 1, "stable_for_fermi_levels_eV": [0.0, 4.52], "net_spin_μB": 0, "structure": "One Sn lies on a 4-fold site of Al, with 4 N at 2.02 to 2.04 Å.", "energy_eV": {"HSE06": -5489.011}, "of_which_Kumagai_Oba_correction_eV": 0.335, "nearest_atoms": ["Sn 0.00 0.00 0.00", "N 1.66 -0.96 -0.63", "N -1.66 -0.96 -0.63", "N 0.00 1.92 -0.62", "N 0.00 0.00 2.04"]}, {"method": "HSE06", "charge": 0, "stable_for_fermi_levels_eV": null, "net_spin_μB": 1, "structure": "One Sn lies on a 4-fold site of Al, with 4 N at 2.10 to 2.16 Å. Its largest moments, in μB, are 0.27 on Sn, 0.16 on N, 0.16 on N and 0.16 on N.", "energy_eV": {"HSE06": -5484.309}, "of_which_Kumagai_Oba_correction_eV": 0}, {"method": "HSE06", "charge": -1, "stable_for_fermi_levels_eV": [4.52, 5.6], "net_spin_μB": 0, "structure": "One Sn lies on a 4-fold site of Al, with 4 N at 2.15 to 2.70 Å. Of the host's other atoms, these have drawn together: Al–N from 3.08 to 1.97 Å.", "energy_eV": {"HSE06": -5479.967}, "of_which_Kumagai_Oba_correction_eV": 0.065, "nearest_atoms": ["Sn 0.00 0.00 0.00", "N -1.71 -0.98 -0.84", "N -0.01 1.97 -0.85", "N 1.70 -0.99 -0.86", "N -0.02 0.00 2.70"]}, {"method": "HSE06", "charge": -2, "stable_for_fermi_levels_eV": null, "net_spin_μB": 1, "structure": "One Sn lies on a 4-fold site of Al, with 4 N at 2.19 to 2.62 Å. Of the host's other atoms, these have drawn together: Al–N from 3.08 to 1.95 Å. Its largest moments, in μB, are 0.28 on Sn and 0.11 on N.", "energy_eV": {"HSE06": -5474.062}, "of_which_Kumagai_Oba_correction_eV": 0.508}, {"method": "HSE06", "charge": -3, "stable_for_fermi_levels_eV": null, "net_spin_μB": 0, "structure": "One Sn lies 0.36 Å from a 4-fold site of Al, with 4 N at 2.23 to 2.83 Å and 2 Al at 2.80 Å. Of the host's other atoms, these have drawn together: Al–N from 3.08 to 1.96 Å.", "energy_eV": {"HSE06": -5468.112}, "of_which_Kumagai_Oba_correction_eV": 1.286}], "search": {"charges_tried": [-3, -2, -1, 0, 1, 2, 3], "r2SCAN_relaxations_in_the_small_cell": 338, "r2SCAN_relaxations_in_the_main_cell": 21, "HSE06_relaxations": 10}, "host_crystal": {"lattice": "relaxed in r²SCAN", "primitive_cell_Å": ["3.1066 0.0000 0.0000", "-1.5533 2.6904 0.0000", "0.0000 0.0000 4.9785"], "atoms_Å": ["Al 0.0000 1.7936 0.0010", "Al 1.5533 0.8968 2.4902", "N 0.0000 1.7936 1.9008", "N 1.5533 0.8968 4.3900"], "static_permittivity_in_r2SCAN_xx_yy_zz": [7.7, 7.7, 9.1], "supercells": {"small": {"atoms": 72, "nearest_image_Å": 9.6}, "main": {"atoms": 160, "nearest_image_Å": 12.4, "matrix": [[-4, 0, 0], [1, -2, 2], [2, 5, 0]], "k_point": [0.188, 0.145, 0.25]}, "large": {"atoms": 320, "nearest_image_Å": 15.9}}}, "run_times": ["search of many r²SCAN relaxations, four at a time, in the small cell, 7 runs (72 atoms): 219 to 685 s each on 16 vCPUs (AMD EPYC).", "r²SCAN relaxation, in the main cell, 22 runs: 26 to 178 s each on 8 vCPUs (AMD EPYC, Intel Xeon).", "HSE06 band edges, in the primitive cell (4 atoms): 8 s on 32 vCPUs (AMD EPYC).", "r²SCAN band edges, in the primitive cell, 2 runs (4 atoms): 6 to 10 s each on 32 vCPUs (AMD EPYC).", "HSE06 relaxation, in the main cell, 11 runs: 5 to 10 s each on one H100.", "r²SCAN relaxation, in the large cell: 29 s on 32 vCPUs (AMD EPYC).", "r²SCAN relaxation, in the large cell, 5 runs: 4 to 7 s each on one H100.", "PBE0 relaxation, in the main cell, 6 runs: 4 to 6 s each on one H100.", "PBE0 band edges, in the primitive cell (4 atoms): 9 s on 32 vCPUs (AMD EPYC)."]}